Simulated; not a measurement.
{"formula": "KNa2MgH5", "space_group": "Immm", "property": "band gap", "method": {"name": "HSE06, without phonons or spin–orbit coupling, but for the values that name the coupling", "program": "dft", "known_error": "In our tests on 150 semiconductors to which it gave 1 to 4 eV, HSE06 missed the measured gap by 0.3 eV on average, and was up to about 1 eV too narrow in ionic ones."}, "notes": ["HSE06's band edges were sought on its k-mesh, at points where the ground state's bands lie at or near their edges, and where its own levels pointed to a narrower gap. So a place that symmetry doesn't fix is usually taken from those bands, and is only rough.", "Coordinates of k are in the reciprocal axes of the conventional cell."], "structure": {"cell": {"a": 3.821, "b": 5.875, "c": 11.141}, "sites": [["K", "2a", 0, 0, 0], ["Na", "4j", 0.5, 0, 0.2839], ["Mg", "2c", 0.5, 0.5, 0], ["H", "2d", 0.5, 0, 0.5], ["H", "8l", 0, 0.2318, 0.3689]], "relaxed_in": "r²SCAN", "starting_structure": "a calculated one from the Alexandria database"}, "values": {"band_gap_eV": 3.92, "gap_type": "indirect", "valence_top_at": "near k = (0.33, 0, 1)", "conduction_bottom_at": "near k = (0.33, 0, 0)", "least_direct_gap_eV": 4.48, "least_direct_gap_at": "zone-boundary point k = (0.5, 0, 0.5)", "band_gap_with_spin_orbit_eV": 3.92}, "ground_state": {"method": "r²SCAN", "program": "dft", "energy_above_hull_meV_per_atom": 24, "band_gap_eV": 3.46, "magnetic_order": "none"}, "notes_on_the_results": {"notes": ["Spin–orbit coupling doesn't change the gap in r²SCAN on this structure, and so is taken not to change HSE06's."]}, "run_times": {"this_property": ["HSE06 single point with band energies (9 atoms, 48 k-points, bands at 6 k-points): 8 s on 16 vCPUs (Intel Xeon).", "r²SCAN+SOC single point with band energies (9 atoms, 64 k-points, with a search for the band edges over many further k-points): 6 s on 16 vCPUs (Intel Xeon).", "Together these used 3.7 vCPU-minutes.", "Of these, the runs added for a study of the band edges with spin–orbit coupling (methods run: r²SCAN+SOC) used 96 vCPU-seconds.", "A calculation may also rest on runs that weren't added for it."]}}